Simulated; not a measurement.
{"formula": "NaGdSe2", "space_group": "R-3m", "property": "dielectric response", "method": {"name": "r²SCAN+rVV10 finite displacements for the vibrations and the Born charges, by forces and Berry phases, and HSE06 perturbation theory for the electronic permittivity, at 0 K, in its magnetic order and averaged over that order's domains", "program": "dft", "known_error": "In our tests of this method on magnetic insulators in which HSE06 gave a value, most of them with a U, the electronic permittivity was typically 5% from the measured one (12 crystals, whose mean errors reached 10%), and the static one typically 7% (15, many measured at room temperature, whose mean errors reached 21%)."}, "notes": ["Perturbation theory here doesn't take r²SCAN with spin, so the electronic permittivity is HSE06's, on the same structure.", "The indices and the reflectance, at normal incidence, hold well below the gap and above the vibrations, and the polarisability is by Clausius and Mossotti's relation. A single permittivity is a mean over directions, and the single index and the reflectance follow from the mean electronic permittivity. The principal indices are listed lowest first, and the birefringence is their spread.", "Tensors have x along a and y in the plane of a and b, and a Born tensor is that of the atom at its site's listed position, with a row for each direction of the field.", "The listed frequencies are harmonic, at Γ and transverse, with each degenerate set given once. Stability away from Γ wasn't calculated.", "The remaining notes are on the crystal's structure and ground state.", "The gap in r²SCAN+rVV10 is typically 20 to 30% too narrow, by our tests.", "r²SCAN+rVV10 can choose the wrong magnetic order, or give one to a crystal that really has none."], "values": {"static_permittivity": 12.9, "electronic_permittivity": 5.4, "ionic_permittivity": 7.5, "refractive_index": 2.32, "principal_refractive_indices": [2.138, 2.412, 2.412], "birefringence": 0.274, "reflectance_below_the_gap": 0.159, "electronic_polarisability_Å3_per_formula_unit": 14.6, "static_permittivity_tensor": [[14.9, 0, 0], [0, 14.9, 0], [0, 0, 8.85]], "electronic_permittivity_tensor": [[5.82, 0, 0], [0, 5.82, 0], [0, 0, 4.57]], "born_charges_e": [{"site": "Na", "mean": 1.26, "tensor": [[1.08, 0, 0], [0, 1.08, 0], [0, 0, 1.64]]}, {"site": "Gd", "mean": 3.54, "tensor": [[4.31, 0, 0], [0, 4.31, 0], [0, 0, 1.99]]}, {"site": "Se", "mean": -2.4, "tensor": [[-2.69, 0, 0], [0, -2.69, 0], [0, 0, -1.81]]}], "infrared_active_frequencies_cm-1": [113, 146, 159, 189], "permittivity_that_each_adds": [1.93, 4.15, 1.42, 0.0], "other_optical_frequencies_cm-1": [131, 164], "highest_polar_longitudinal_frequency_cm-1": 221}, "structure": {"cell": {"a": 4.155, "c": 20.582}, "sites": [["Na", "3a", 0, 0, 0], ["Gd", "3b", 0, 0, 0.5], ["Se", "6c", 0, 0, 0.2451]], "relaxed_in": "r²SCAN+rVV10", "starting_structure": "a calculated one from the Materials Project"}, "ground_state": {"method": "r²SCAN+rVV10", "program": "dft", "energy_above_hull_meV_per_atom": 0, "magnetic_order": "antiferromagnetic"}, "notes_on_the_results": {"notes": ["Of the 7.50 that the ions add to the mean permittivity, 4.15 comes from the vibration at 146 cm⁻¹ (kinetic energy 56% Na and 35% Se), 1.93 from that at 113 cm⁻¹ (44% Gd, 37% Na and 19% Se) and 1.42 from that at 159 cm⁻¹ (46% Na, 40% Se and 14% Gd). The polar vibrations' mean frequency, weighted by what each adds and taken over inverse squares, is 136 cm⁻¹.", "The lowest optical vibration's kinetic energy is 44% Gd, 37% Na and 19% Se, and the highest one's 47% Na, 40% Gd and 14% Se.", "The structure's symmetry forbids piezoelectricity.", "For comparison, the crystal was relaxed again and calculated wholly in PBEsol, without dispersion forces. Its volume there is 0.9% smaller. Its gap on the k-mesh is then 1.56 eV. That gives a mean electronic permittivity of 6.54 and a static one of 14.7, with the lowest vibration at 109 cm⁻¹. That relaxation, and any run in PBEsol with phonons or Berry phases, count in this record's times, but not in its values."]}, "run_times": {"this_property": ["r²SCAN+rVV10 finite-difference Γ-point phonons with their ground state (8 atoms, 80 k-points, spin-polarised): 98 s on 16 vCPUs (Intel Xeon).", "r²SCAN+rVV10 single point with Berry-phase polarisation, 5 runs (8 atoms, 112 k-points, spin-polarised): 19 to 41 s each on 4 vCPUs (Intel Xeon), summing to 3.0 min.", "r²SCAN+rVV10 single point with Berry-phase polarisation, 4 runs (8 atoms, 112 k-points, spin-polarised): 10 to 20 s each on 16 vCPUs, summing to 53 s.", "HSE06 single point (8 atoms, 24 k-points, spin-polarised): 19 s on 16 vCPUs (AMD EPYC).", "HSE06 DFPT permittivity and Born charges with their ground state (8 atoms, 24 k-points, 256-point k-mesh for the field's response in a reduced basis, 384-point k-mesh for the sum of the electric susceptibility, 12-point k-mesh for the exact exchange in that response, spin-polarised): 38 min on 32 vCPUs (Intel Xeon).", "PBEsol single point, 2 runs (8 atoms, spin-polarised): 8 s (48 k-points) and 19 s (200 k-points) on 4 vCPUs (AMD EPYC).", "PBEsol relaxation (8 atoms, 48 k-points, spin-polarised, 4 steps): 12 s on 4 vCPUs (AMD EPYC).", "PBEsol single point with band energies (8 atoms, 200 k-points, bands at 114 k-points, spin-polarised): 11 s on 16 vCPUs (AMD EPYC).", "PBEsol single point with band energies (8 atoms, 200 k-points, bands at 37 k-points, spin-polarised): 23 s on 4 vCPUs (AMD EPYC).", "PBEsol DFPT Γ-point phonons, permittivity and Born charges with their ground state (8 atoms, 80 k-points, 288-point k-mesh for the density and further k-points of its own for the field's response, spin-polarised): 85 s on 16 vCPUs (Intel Xeon).", "Together these used 22 vCPU-hours."]}}